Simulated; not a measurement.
{"formula": "Pd2ZrGa", "space_group": "Fm-3m", "property": "Bader charges", "method": {"name": "r²SCAN, with Bader's analysis of the density", "program": "our DFT code", "known_error": "In our tests on over 100 crystals, our DFT code's and VASP's mean charges of an element differed by 0.01 e in the median, and by about 0.3 e at most, in perchlorates, where our DFT code's match a calculation with all the electrons."}, "notes": ["A Bader charge is not an oxidation state: in a salt it's usually smaller, and in an alloy it also counts how the atoms share the space.", "Our own script averages the atoms' charges, and gives any maximum of the density on a bond between two like atoms of a non-metal or metalloid to those atoms.", "Electrons between the atoms, as in an electride, count as an atom's unless the density has a maximum there."], "values": {"mean_charges_e": {"Pd": -0.94, "Zr": 1.74, "Ga": 0.14}, "mean_basin_volumes_Å3": {"Pd": 19.1, "Zr": 12.9, "Ga": 14.8}}, "structure": {"cell": {"a": 6.411}, "sites": [["Pd", "8c", 0.25, 0.25, 0.25], ["Zr", "4a", 0, 0, 0], ["Ga", "4b", 0.5, 0.5, 0.5]], "relaxed_in": "r²SCAN", "starting_structure": "a calculated one from the Materials Cloud three-dimensional crystals database, as copied in the data set Massive Atomic Diversity"}, "ground_state": {"method": "r²SCAN", "program": "our DFT code", "energy_above_hull_meV_per_atom": 52, "magnetic_order": "none"}, "notes_on_the_results": {"notes": ["The remaining notes are on the crystal's structure and ground state.", "Another structure of this formula, one from Alexandria in space group P6_3/mmc, lies 37 meV per atom below the crystal."]}, "run_times": {"this_property": ["Our DFT code, r²SCAN single point with Bader charges (4 atoms, 15×15×15 k-mesh): 6 s on 4 vCPUs (AMD EPYC)."]}}